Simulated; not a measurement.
{"formula": "Mn3GaC2", "space_group": "P6_3/mmc", "property": "plasma frequency and Fermi velocity", "method": {"name": "r²SCAN", "program": "The DFT code and BoltzTraP2 26.3.1", "known_error": "In our tests on 28 metals, its plasma frequencies missed the measured ones by 13% in the median and were mostly too high, most of all in the magnets Fe and FeSn, at 1.7 and 2.6 times the measured."}, "notes": ["BoltzTraP2 interpolated the bands from 1403 irreducible k-points. The sums over the Fermi surface are at 300 K, without spin–orbit coupling. The plasma frequency is Drude's, unscreened. All electrons are taken to have one mean free path λ, which isn't calculated. Correlations that make electrons heavier are left out.", "These are the figures of the magnetic order that is given, and can change much with that order.", "The remaining notes are on the crystal's structure and ground state.", "r²SCAN can give a metal moments that are too large, or that the real one lacks, and can choose the wrong order."], "values": {"plasma_frequency_eV": 3.04, "rms_fermi_velocity_1e5_m_per_s": 4.47, "resistivity_times_mean_free_path_1e-16_ohm_m2": 25.2, "lowest_plasma_frequency_eV": 0.95, "highest_plasma_frequency_eV": 3.67, "resistivity_times_mean_free_path_along_best_axis_1e-16_ohm_m2": 17.5, "resistivity_times_mean_free_path_along_worst_axis_1e-16_ohm_m2": 204}, "structure": {"cell": {"a": 2.925, "c": 16.991}, "sites": [["Mn", "2a", 0, 0, 0], ["Mn", "4f", "1/3", "2/3", 0.1279], ["Ga", "2b", 0, 0, 0.25], ["C", "4f", "1/3", "2/3", 0.5726]], "relaxed_in": "r²SCAN", "starting_structure": "a calculated one from the Open Quantum Materials Database"}, "ground_state": {"method": "r²SCAN", "program": "dft", "energy_above_hull_meV_per_atom": 47, "magnetic_order": "antiferromagnetic"}, "notes_on_the_results": {"notes": ["The plasma frequency is 3.67 eV in the ab plane and 0.95 along c, with a root mean square of 3.04. On their own k-mesh, these sums have 0.19 states per eV and atom at the Fermi level.", "The resistivity times λ is 17.5 × 10⁻¹⁶ Ω m² in the ab plane and 204 along c, with a harmonic mean of 25.2.", "The remaining notes are on the crystal's structure and ground state.", "Against the structure on which the magnetic orders were first compared, the lowest one's relaxation shifts atoms by up to 0.04 Å."]}, "run_times": {"this_property": ["r²SCAN single point with band energies, 8 runs (12 atoms, 867 k-points, spin-polarised): from 13 s (bands at 81 k-points) to 29 s (bands at 320 k-points) on 16 vCPUs, summing to 2.8 min.", "BoltzTraP2, band interpolation and Boltzmann transport, 4 runs (12 atoms, 8 bands): from 7 s (81 irreducible k-points) to 15 s (1,403 irreducible k-points) on 4 vCPUs (AMD EPYC), summing to 37 s.", "Together these used 47 vCPU-minutes."]}}